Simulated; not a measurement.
{"material": "amorphous Al₆₀Ca₄₀ oxide", "family": "silicate glasses and oxynitrides", "design": {"base": "Al", "second": "Ca", "second_percent": 40, "third": null, "third_percent": 0, "fourth": null, "fourth_percent": 0, "nitrogen": 0}, "nominal_atomic_percent": {"Al": 26.09, "Ca": 17.39, "O": 56.52}, "method": "The learned potential PET-MAD-S 1.6 cooled 6 melts of about 100 atoms (starting temperature 3300 to 3700 K) at 72 to 82 K/ps, with its pressure corrected to DFT's, to 45% of their starting temperature, and then to 300 K in a few ps. r²SCAN+rVV10 then relaxed each glass's atoms and volume at 0 K. Springs kept the hot anions from pairing. So fast a quench leaves more disorder than a real glass has, and the composition may really crystallise or unmix. VASP then calculated the cells in r²SCAN+rVV10 at one k-point, without spin. A cell counts as relaxed if no force is over 0.15 eV/Å. A learned potential proposes how the ions follow a strain or a field, and directions in which it slides are pinned. That can leave one cell's modulus a fifth too high. The moduli are Voigt's averages, an upper bound. Neighbours are counted within 1.32 times the cation's usual distance to its three nearest anions, and their means are over the cations. The mean bond length averages each kind of bond's median. The formation energy is from the elements' crystals and molecules, whose runs had their own cutoff and k-meshes, with no correction. The electrons' responses are plain r²SCAN's. The spectrum is of independent electrons on a finer mesh, with the empty bands raised by HSE06's shift. Tauc's line is fitted where α is 30,000 to 200,000 per cm, and no gap is given where it ends well below the cells' lowest transitions. The index is at 633 nm, from ε∞ in a finite field, with that spectrum's dispersion.", "check_against_measurements": {"summary": "Against measurements on dense films and bulk glasses of oxides and oxynitrides, this method's mean error, and its root-mean-square error in a change, were: density 1% low and 5% (45 cases); Young's modulus 18% low and 21% (29 cases); index 1% high and 3% (34 cases); dielectric constant κ 3% low and 37% (76 cases); Tauc gap 13% low and 23% (31 cases, and 1 with no value). Over amorphous materials of all sorts, they were 1% high and 2% for 50 bond lengths, and 1% high and 13% for 53 coordination numbers. No formation energy or thermal conductivity was compared.", "properties": {"density": {"bar": "met", "least_change_taken_as_resolved": "12%"}, "Young's modulus": {"bar": "missed, with an error in a change of 21% (23% among films), against a bar of 11% and 64% for predicting no change", "least_change_taken_as_resolved": "26%"}, "refractive index": {"bar": "missed, with an error in a change of 4.1% among films, against a bar of 3.5% and 19% for predicting no change", "least_change_taken_as_resolved": "7%"}, "dielectric constant κ": {"bar": "missed, with an error in a change of 37% (45% among films), against a bar of 15% and 90% for predicting no change", "least_change_taken_as_resolved": "45%"}, "Tauc gap": {"bar": "missed, with an error in a change of 23%, against a bar of 9% and 39% for predicting no change", "least_change_taken_as_resolved": "26%"}, "mean bond length": {"bar": "missed, with an error in a change of 2.7% among films, against a bar of 2% and 22% for predicting no change", "least_change_taken_as_resolved": "4%"}, "mean coordination number": {"bar": "missed, with an error in a change of 13% (15% among films), against a bar of 10% and 69% for predicting no change", "least_change_taken_as_resolved": "17%"}}}, "density_g_per_cm3": {"mean": 2.917, "standard_error": 0.033, "cells": 6}, "youngs_modulus_gpa": {"mean": 91.669, "standard_error": 4.956, "cells": 6}, "refractive_index": {"mean": 1.685, "standard_error": 0.01, "cells": 4}, "static_dielectric_constant": {"mean": 9.649, "standard_error": 0.422, "cells": 4}, "tauc_gap_ev": {"mean": 5.39, "standard_error": 0.063, "cells": 4}, "mean_coordination": {"mean": 4.873, "standard_error": 0.046, "cells": 6}, "mean_bond_length_angstrom": {"mean": 2.075, "standard_error": 0.005, "cells": 6}, "formation_energy_ev_per_atom": {"mean": -3.269, "standard_error": 0.006, "cells": 6}, "reuss_lower_bound_on_youngs_modulus_gpa": 78.254, "neighbours": {"Al": {"O": {"number": 4.115, "median_distance_angstrom": 1.766}}, "Ca": {"O": {"number": 6.01, "median_distance_angstrom": 2.391}}, "O": {"Al": {"number": 1.899, "median_distance_angstrom": 1.766}, "Ca": {"number": 1.849, "median_distance_angstrom": 2.391}}}, "spectrum": {"note": "Near and below the gap it includes the defect states that so fast a quench leaves.", "photon_energy_ev": [4.4, 4.9, 5.4, 5.9, 6.4, 6.9, 7.4, 7.9, 8.4], "epsilon_2": [0.0, 0.005, 0.039, 0.115, 0.274, 0.489, 0.846, 1.261, 1.826]}, "notes_on_the_results": {"remarks": ["HSE06's highest filled and lowest empty levels at Γ, which may be a defect's, lie 4.64, 4.86, 4.72, 4.89 eV apart in the cells. It puts the six levels on each side of the gap 1.13 eV further apart, on average, than r²SCAN does.", "Tauc's line is fitted to the cells' mean r²SCAN spectrum of independent electrons, raised by that much, where α is 30,000 to 200,000 cm⁻¹. α first reaches 10,000 cm⁻¹ at 5.70 eV and 100,000 cm⁻¹ at 7.05 eV.", "The cells' own indices are 1.668, 1.669, 1.702, 1.702, and those cells' mean density is 2.903 g/cm³."]}, "run_times": ["melt and quench on the learned potential PET-MAD-S 1.6 (with VASP's single points, to correct its pressure), 6 runs (99 to 101 atoms): 5,315 to 8,053 s each on 4 vCPUs (AMD EPYC, Intel Xeon).", "r²SCAN+rVV10 relaxation in VASP, 6 runs (99 to 101 atoms): 225 to 572 s each on 16 vCPUs (AMD EPYC, Intel Xeon).", "r²SCAN response to a field in VASP, 4 runs (99 to 101 atoms): 1,117 to 1,870 s each on 16 vCPUs (AMD EPYC, Intel Xeon).", "r²SCAN+rVV10 force constants in VASP, 4 runs (99 to 101 atoms): 457 to 739 s each on 16 vCPUs (AMD EPYC).", "r²SCAN+rVV10 elastic constants in VASP, 6 runs (99 to 101 atoms): 640 to 1,029 s each on 16 vCPUs (AMD EPYC, Intel Xeon).", "HSE06 levels in VASP, 4 runs (99 to 101 atoms): 104 to 206 s each on 16 vCPUs (AMD EPYC, Intel Xeon).", "r²SCAN optical spectrum in VASP, 4 runs (99 to 101 atoms): 386 to 525 s each on 16 vCPUs (AMD EPYC, Intel Xeon)."]}